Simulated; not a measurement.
{"step": "C2H5* → CH3CH* + H*", "face": "C54-TiSi₂(111)", "about": "Part of a network of reactions for the thermal atomic layer deposition of TiSi2 on itself. The slab was cut from the crystal at rev-vdW-DF2's lattice (a = 4.805, b = 8.267, c = 8.541 Å), and is 6.9 Å thick, with its lowest 42% of atoms held and Si outermost. In rev-vdW-DF2 it had the lowest surface energy of 26 endings of 9 low-index faces that aren't polar, each in its smallest cell, at chemical potentials midway between those of the film's equilibria with its two neighbouring solids. In rev-vdW-DF2's tests of this slab with Cl, CO and an adatom, a finer k-mesh than the energies' moved an energy of adsorption by up to 0.01 eV (1.1%), a wider cell (where the site was the same) by 0.006 eV (0.5%), and more held layers by 0.04 eV (3.5%), where the percentages are of those energies' mean size. The film is taken to be this form of the crystal, though it may grow in another, or be amorphous.", "method": "Plane-wave PAW DFT in our DFT code. rev-vdW-DF2 made the structures and vibrations, from starts that learned potentials proposed, and r²SCAN+rVV10, optB88-vdW and RPBE are single points on those structures. optB88-vdW is close kin to rev-vdW-DF2, so their agreement shows little, and RPBE has no dispersion, so it binds large fragments too weakly. A star marks what is adsorbed. Each fragment is alone in its cell on a clean face, where a film that grows is crowded and rough. Energies are electronic, with no zero-point energy unless they say so. The slab is Ti24Si48, with its lowest 30 atoms held, in a cell of 1.36 nm² by 25 Å, with a dipole correction. Its k-mesh is 2×2 shifted for structures and 3×3 for energies, which are extrapolated from a Gaussian smearing of 0.2 eV. Each energy had a search for lower electronic states. rev-vdW-DF2's also tested for a magnet, and the other methods have spin only where it found one. Wavenumbers are with the slab held still, so by the reduced mass the stretch of a bond to one of its atoms is too low, by up to about half where that atom is much the lighter. Reactants and products are each at their lowest found, and apart, from runs that aren't among those timed here. Atoms count as bonded within 1.22 times the sum of their covalent radii plus 0.1 Å, and hollows of different stacking aren't told apart.", "search": "The learned potential PET-MAD began 18 scans and 40 guesses with the bonds half made, and refined the lowest, which it also tried at 24 other places. Another learned potential climbed from 32 copies of the lowest tops. DFT tried 4 of the lowest paths, and a lower one may exist. Moves between sites and conformers are taken to be faster than the step. One calculator jumped between all these structures, which is the likely cause of any warning on its trajectory's energy.", "known_errors": ["Against 15 barriers of small molecules on Ru, Rh, Ir and NiAl, derived from measurements (three are those of functionals that match molecular beams, one of them RPBE), the mean absolute error was 0.41 eV (46% of the mean size) in rev-vdW-DF2, 0.50 (55%) in r²SCAN+rVV10, 0.35 (39%) in optB88-vdW and 0.16 (18%) in RPBE. On average rev-vdW-DF2 put the 7 from the gas 0.56 eV (77%) too low, the 5 splittings on the surface 0.29 eV (31%) too low and the 3 recombinations 0.28 eV (22%) too high. In rev-vdW-DF2, 29 differences between them of over 0.2 eV (0.87 on average) were 58% off, and 86% had the right sign. So rev-vdW-DF2 missed our pass mark (0.2 eV and 25%, with differences under 50% off and 85% right in sign). RPBE met it. Trends between faces are barely tested. No measured case had a halogen, a precursor or a large ligand, or was on Mo or a silicide.", "A random 162 steps were searched again on PET-MAD alone, about three times as hard and from another seed. In rev-vdW-DF2 its top was over 0.1 eV lower (about 14% of a typical barrier) in 24, and that much higher in 11. Only 10 of the lower ones were converged saddles that lead to the products, and those were at most 0.5 eV lower.", "As a test of the program alone, VASP made r²SCAN+rVV10 single points on the same structures for 1099 steps of smaller fragments without spin. Its barriers differed from our DFT code's by a mean 0.004 eV (0.6% of their mean size), and by at most 0.03."], "outcome": "The top is a saddle that was converged on DFT's forces, with a negative curvature along its mode. DFT relaxations from its two sides gave the structures before and after it. Those could stop at 0.05 eV/Å, so either may be a shelf and no true minimum.", "top_above_the_reactants_eV": {"rev-vdW-DF2": 0.88, "r²SCAN+rVV10": 0.92, "optB88-vdW": 0.91, "RPBE": 0.97, "range": "0.09 eV, 10% of their mean size (0.04 eV without RPBE)"}, "reaction_energy_eV": {"rev-vdW-DF2": 0.36, "r²SCAN+rVV10": 0.42, "optB88-vdW": 0.38, "RPBE": 0.56, "range": "0.20 eV, 47% of their mean size (0.06 eV without RPBE)", "signs": "agree"}, "rates": {"about": "By transition-state theory, at kT/h over the highest in free energy of the top and the two sides, with no tunnelling, diffusion or count of equivalent paths. Where two fragments meet, a constant is per site, and is to be multiplied by both coverages. The adsorbate's atoms vibrate harmonically on a rigid slab, with imaginary modes and those under 50 cm⁻¹ raised to that, which understates the entropy of what is loosely bound.", "°C": [200, 300, 400], "forward": {"rev-vdW-DF2_zero_point_change_to_the_top_eV": -0.15, "rev-vdW-DF2_prefactor_over_the_top_at_300_°C_per_s": "3.3e+12", "log10_rate_constant_per_s": {"rev-vdW-DF2": [4.7, 6.1, 7.1], "r²SCAN+rVV10": [4.3, 5.8, 6.8], "optB88-vdW": [4.4, 5.8, 6.9], "RPBE": [3.8, 5.3, 6.5], "range": [0.9, 0.8, 0.6], "range_without_RPBE": [0.4, 0.3, 0.3]}}, "backward": {"rev-vdW-DF2_zero_point_change_to_the_top_eV": -0.03, "rev-vdW-DF2_prefactor_over_the_top_at_300_°C_per_s": "1.3e+13", "log10_rate_constant_per_s": {"rev-vdW-DF2": [7.9, 8.9, 9.6], "r²SCAN+rVV10": [8.2, 9.1, 9.8], "optB88-vdW": [7.8, 8.8, 9.5], "RPBE": [9.1, 9.9, 10.4], "range": [1.3, 1.1, 0.9], "range_without_RPBE": [0.4, 0.3, 0.3]}}}, "in_rev-vdW-DF2": {"apart": {"C2H5*": "C to 1 Si", "CH3CH*": "C to 2 Si and 1 Ti; H to 1 Ti", "H*": "H to 1 Si and 1 Ti"}, "along_the_path": {"before": {"eV_against_the_top_on_the_structures_mesh": -0.88, "parting_C1–H3_Å": 1.13, "bonded": "C to 1 Si"}, "top": {"eV_against_the_top_on_the_structures_mesh": 0.0, "parting_C1–H3_Å": 1.73, "bonded": "C to 1 Si and 1 Ti; H to 1 Si and 1 Ti"}, "after": {"eV_against_the_top_on_the_structures_mesh": -0.18, "parting_C1–H3_Å": 2.45, "bonded": "C to 1 Si and 1 Ti; H to 1 Si and 1 Ti"}}, "at_the_top": {"bonds_to_the_slab_Å": {"C1–Si(s)": [1.84], "C1–Ti(s)": [2.47], "H3–Si(s)": [1.8], "H3–Ti(s)": [1.83]}, "own_bonds_Å": {"C1–H2": 1.1, "C1–C4": 1.51, "C4–H5": 1.1, "C4–H6": 1.1, "C4–H7": 1.1}, "bader_charge_e": -1.18, "bader_charges_e": {"C1": -0.96, "H2": 0.03, "H3": -0.29, "C4": 0.04, "H5": 0.01, "H6": 0.0, "H7": -0.0}, "work_function_eV": {"clean": 4.68, "with_it": 4.47}, "d_band_centre_of_the_bonded_atoms_when_clean_eV": 1.13, "largest_move_of_a_slab_atom_Å": 0.27, "wavenumbers_cm-1": "808i 97 147 208 268 306 537 707 881 961 992 1042 1223 1350 1421 1429 1472 2914 2952 2960 2991", "structure_Å": "C1 0.00 0.00 1.30; H2 0.65 -0.72 1.82; H3 1.54 0.24 0.54; C4 -0.55 1.05 2.24; H5 -0.97 0.58 3.14; H6 0.24 1.75 2.57; H7 -1.34 1.65 1.76; Ti(s) 0.64 0.89 -0.92; Si(s) -1.01 -0.96 0.11; Si(s) 2.58 -0.59 -0.68"}}, "run_times": ["a search for a fragment's poses with the learned potential PET-MAD (79 atoms): 116 s on 16 vCPUs (AMD EPYC).", "a search for a step's saddles with the learned potential PET-MAD (79 atoms): 697 s on 16 vCPUs (AMD EPYC).", "rev-vdW-DF2 search for a saddle and its ends in our DFT code, with the learned potential PET-MAD choosing the steps, 2 runs (79 atoms): 436 to 763 s each on 16 vCPUs (AMD EPYC).", "rev-vdW-DF2 relaxation of a slab in our DFT code (72 atoms): 25 s on 16 vCPUs (AMD EPYC).", "rev-vdW-DF2 single point on a slab in our DFT code, with a search for lower electronic states, 3 runs (72 to 79 atoms): 14 to 354 s each on 16 vCPUs (AMD EPYC).", "r²SCAN+rVV10 single point on a slab in our DFT code, with a search for lower electronic states, 2 runs (72 to 79 atoms): 85 to 202 s each on 16 vCPUs (AMD EPYC).", "optB88-vdW single point on a slab in our DFT code, with a search for lower electronic states, 2 runs (72 to 79 atoms): 27 to 55 s each on 16 vCPUs (AMD EPYC).", "RPBE single point on a slab in our DFT code, with a search for lower electronic states, 2 runs (72 to 79 atoms): 19 to 53 s each on 16 vCPUs (AMD EPYC).", "searches for saddles and their ends with a learned potential, and not DFT (79 atoms): 17 s on one shared H100.", "rev-vdW-DF2 force constants of an adsorbate by finite differences in our DFT code, 2 runs (79 atoms): 321 to 419 s each on 16 vCPUs (AMD EPYC)."]}